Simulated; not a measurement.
{"formula": "Ba8Sr6Pt", "space_group": "R-3", "property": "relaxed structure and formation energy", "method": {"name": "r²SCAN", "program": "dft", "known_error": "On alloys and other crystals with few anions or none in our tests, it missed measured formation enthalpies by 0.05 eV per atom and volumes by 1.5% on average. Its competing phases and elements may have used any of our builds. Put on one zero, their energies agreed within 0.13 meV per atom in nine of ten, but about one magnetic run in fifty ended in another state."}, "notes": ["A learned potential took the relaxation's first steps, and DFT finished it. No distortion of lower symmetry was looked for, except any that an order of spins or orbitals brings, so the crystal may be unstable against one.", "The values with spin–orbit coupling rest on a further run, with no atom moved and the spins started along c. All the others leave it out.", "The hull is built from a list of measured and predicted phases of these elements, in the same method. Most of those were relaxed by a learned potential and then loosely by DFT, which in a few left the potential's cell as it was.", "In our tests the cohesive energies of 22 transition metals missed by 0.4 eV per atom on average, and a compound carries its elements' errors in proportion.", "The states at the Fermi level are averaged over about 0.1 eV.", "A label such as Ba1 counts that element's sites, in the structure's order.", "The formation energy is relative to bcc Ba, fcc Sr (ferromagnetic in r²SCAN, unlike the real metal; the moments lower that metal by about 8 meV per Sr atom) and fcc Pt.", "Our list of phases has no other structure of this formula, so none was compared.", "r²SCAN can give a metal moments that are too large, or that the real one lacks, and can choose the wrong order."], "caution": "Some of these results are doubtful; see the notes after them.", "structure": {"cell": {"a": 11.847, "c": 22.076}, "sites": [["Ba", "6c", 0, 0, 0.2556], ["Ba", "18f", 0.0456, 0.2336, 0.9183], ["Sr", "18f", 0.055, 0.2361, 0.4192], ["Pt", "3a", 0, 0, 0]], "relaxed_in": "r²SCAN", "before_relaxation": {"source": "a calculated one from the Alexandria database", "space_group": "R-3", "cell": {"a": 11.724, "c": 21.701}, "sites": [["Ba", "6c", 0, 0, 0.254], ["Ba", "18f", 0.0451, 0.2377, 0.9179], ["Sr", "18f", 0.0501, 0.2343, 0.4177], ["Pt", "3a", 0, 0, 0]]}}, "values": {"formation_energy_eV_per_atom": -0.164, "energy_above_hull_meV_per_atom": 10, "cohesive_energy_eV_per_atom": 2.35, "band_gap_eV": 0.0, "states_at_fermi_level_per_eV_per_atom": 0.85, "unenhanced_sommerfeld_coefficient_mJ_per_K2_per_mol_of_atoms": 2.01, "density_g_per_cm3": 3.38, "volume_Å3_per_atom": 59.63, "magnetic_order": "ferromagnetic", "kind_of_order_is_decided_in_this_method": false, "net_moment_μB_per_formula_unit": 1.33, "formation_energy_with_spin_orbit_eV_per_atom": -0.156, "band_gap_with_spin_orbit_eV": 0.0, "states_at_fermi_level_with_spin_orbit_per_eV_per_atom": 0.85, "dimensions_of_bonding": 3, "is_polar": false, "nearest_neighbours_Å": {"Ba–Pt": 3.12, "Sr–Sr": 4.38, "Ba–Sr": 4.41}, "neighbours": {"Ba1": "6 Sr (3 at 4.41 and 3 at 4.48 Å) and 6 Ba (3 at 4.52 and 3 at 4.60 Å) [cuboctahedron]", "Ba2": "1 Pt at 3.12 Å, 7 Ba at 4.40 to 4.60 Å and 5 Sr at 4.43 to 4.60 Å", "Sr": "5 Sr (2 at 4.38, 2 at 4.39 and 1 at 4.54 Å) and 7 Ba at 4.41 to 4.60 Å [cuboctahedron]", "Pt": "6 Ba at 3.12 Å [octahedron]"}, "lowest_mixture_of_other_formulas": [{"formula": "Ba13Sr2", "space_group": "P-1", "share_of_atoms": 0.571, "formation_energy_eV_per_atom": -0.022, "structure_is_from": "Alexandria"}, {"formula": "Sr6Pt", "space_group": "Pnma", "share_of_atoms": 0.378, "formation_energy_eV_per_atom": -0.349, "structure_is_from": "Alexandria"}, {"formula": "Ba3Pt", "space_group": "R-3", "share_of_atoms": 0.051, "formation_energy_eV_per_atom": -0.579, "structure_is_from": "our own calculations"}], "energy_above_that_mixture_meV_per_atom": 10}, "notes_on_the_results": {"notes": ["A rougher run with slight opposed spins ended close enough in energy to parallel spins that those may not be the lowest, so the kind of order isn't decided.", "The relaxed crystal is itself among the listed phases, one from Alexandria."]}, "run_times": {"relaxation_and_ground_state": ["The learned potential PET-MAD, first guess at the structure, which DFT may not use (15 atoms): 11 s on 4 vCPUs (AMD EPYC).", "r²SCAN single point, 8 runs (spin-polarised): from 21 s (15 atoms, 3×3×3 k-mesh) to 4.2 min (30 atoms, 32 k-points, light settings) on 16 vCPUs (AMD EPYC), summing to 8.8 min.", "r²SCAN single point (15 atoms, 50 k-points, light settings): 17 s on 4 vCPUs (AMD EPYC).", "r²SCAN relaxation, 6 runs (15 atoms): from 16 s (50 k-points, 5 steps) to 86 s (5×5×5 k-mesh, spin-polarised, 2 steps) on 16 vCPUs, summing to 5.7 min.", "r²SCAN single point with band energies (15 atoms, 5×5×5 k-mesh, bands at 70 k-points, spin-polarised): 1.7 min on 16 vCPUs (AMD EPYC).", "r²SCAN single point with density of states (15 atoms, 3×3×3 k-mesh, 6×6×6 k-mesh for the density of states, spin-polarised): 46 s on 16 vCPUs (AMD EPYC).", "r²SCAN+SOC single point with density of states (15 atoms, 3×3×3 k-mesh, 6×6×6 k-mesh for the density of states): 2.4 min on 16 vCPUs (AMD EPYC).", "Together these used 5.2 vCPU-hours."]}}